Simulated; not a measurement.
{"formula": "Sr2RhAu3In4", "space_group": "P-4m2", "property": "Bader charges", "method": {"name": "r²SCAN, with Bader's analysis of the density", "program": "our DFT code", "known_error": "In our tests on over 100 crystals, our DFT code's and VASP's mean charges of an element differed by 0.01 e in the median, and by about 0.3 e at most, in perchlorates, where our DFT code's match a calculation with all the electrons."}, "notes": ["Sites are numbered by element in the order of the structure's list, and are given only where an element's atoms differ by 0.05 e or more.", "A Bader charge is not an oxidation state: in a salt it's usually smaller, and in an alloy it also counts how the atoms share the space.", "Our own script averages the atoms' charges, and gives any maximum of the density on a bond between two like atoms of a non-metal or metalloid to those atoms.", "Electrons between the atoms, as in an electride, count as an atom's unless the density has a maximum there.", "The values leave out spin–orbit coupling."], "values": {"mean_charges_e": {"Sr": 1.45, "Rh": -0.75, "Au": -1.16, "In": 0.33}, "charges_of_unlike_sites_e": {"Au1": -0.94, "Au2": -1.26}, "mean_basin_volumes_Å3": {"Sr": 20.1, "Rh": 24.4, "Au": 29.5, "In": 22.3}}, "structure": {"cell": {"a": 4.581, "c": 11.539}, "sites": [["Sr", "2g", 0, 0.5, 0.2421], ["Rh", "1a", 0, 0, 0], ["Au", "1b", 0.5, 0.5, 0], ["Au", "2g", 0, 0.5, 0.6425], ["In", "1c", 0.5, 0.5, 0.5], ["In", "1d", 0, 0, 0.5], ["In", "2g", 0, 0.5, 0.8782]], "relaxed_in": "r²SCAN", "starting_structure": "a calculated one from the Alexandria database"}, "ground_state": {"method": "r²SCAN", "program": "our DFT code", "energy_above_hull_meV_per_atom": 68, "magnetic_order": "none"}, "run_times": {"this_property": ["Our DFT code, r²SCAN single point with Bader charges (10 atoms, 384 k-points): 52 s on 4 vCPUs (Intel Xeon)."]}}